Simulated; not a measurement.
{"step": "Ru(MeCp)2* → Ru(cyclo[C(CH2)CHCHCHCH])(MeCp)* + H*", "covered_by": "NH*, 12 in the cell, or 7.5 a nm²", "abbreviations": {"MeCp": "methylcyclopentadienyl, C6H7"}, "face": "Ru(0001)", "about": "Part of a network of reactions for the thermal atomic layer deposition of Ru on itself. The slab was cut from the crystal at rev-vdW-DF2's lattice (a = 2.711, c = 4.276 Å), and is 6.4 Å thick, with its lowest 50% of atoms held. In rev-vdW-DF2's tests of this slab with Cl, CO and an adatom, a finer k-mesh than the energies' moved an energy of adsorption by up to 0.01 eV (0.5%), a wider cell (where the site was the same) by 0.01 eV (0.6%), and more held layers by 0.07 eV (3.3%), where the percentages are of those energies' mean size.", "method": "Plane-wave PAW DFT in our DFT code. rev-vdW-DF2 made the structures and vibrations, from starts that learned potentials proposed, and r²SCAN+rVV10, optB88-vdW and RPBE are single points on those structures. optB88-vdW is close kin to rev-vdW-DF2, so their agreement shows little. RPBE has no dispersion, so it binds large fragments too weakly, to the slab and to each other. A star marks what is adsorbed. Energies are electronic, with no zero-point energy unless they say so. PET-MAD ran with D3 dispersion. The slab is Ru100, with its lowest 50 atoms held, in a cell of 1.59 nm² by 27.5 Å, with a dipole correction. Its k-mesh is 2×2 shifted for structures and 3×3 shifted for energies, which are extrapolated from a Gaussian smearing of 0.2 eV. Each energy had a search for lower electronic states. rev-vdW-DF2's also tested for a magnet, and the other methods have spin only where it found one. In a bond or a structure the slab's atoms are marked (s) and the layer's (l), and z is from the slab's highest atom under the layer alone. Atoms count as bonded within 1.22 times the sum of their covalent radii plus 0.1 Å, and hollows of different stacking aren't told apart. Wavenumbers are with the slab held still, so by the reduced mass the stretch of a bond to one of its atoms is too low, by up to about half where that atom is much the lighter. The layer is held still too, so the stretch of a heavy atom's bond to one of its light atoms can be several times too low. The layer's copies are spectators, and whatever the equation names is added to them. Every structure has that same count, which stay whole on the slab but are arranged anew, and its energy is taken against the layer alone, as its own search arranged it, which needn't be the lowest way. What is added can squeeze the spectators into the rest of a small cell, which can cost more than on a wide face at this coverage. Only a metal atom that is added, bare or in a complex, may bond to spectators, and not if one of its ligands is their like. Any other bond to one counts as another species, and so as another step. Whether such a layer would form, or last at a process's temperature, isn't tested here. Each reactant and product is at its lowest found, in a cell of its own with the whole layer. But Ru(MeCp)2* was sought by landing the free molecule, so a lower form may lie behind a barrier. A path may pass through such a form, and the values still count from the given one.", "the_layer_alone_in_rev-vdW-DF2": {"copies_by_their_bonds": {"N to 3 Ru": 12}}, "search": "The learned potential PET-MAD began 18 scans and 40 guesses with the bonds half made, tried tops in 64 further arrangements of the spectators, and refined the lowest. DFT tried 3 of its lowest paths, and a lower one may exist. Moves between sites, of the spectators too, are taken to be faster than the step.", "known_errors": ["Against 15 barriers of small molecules on Ru, Rh, Ir and NiAl, derived from measurements (three are those of functionals that match molecular beams, one of them RPBE), the mean absolute error was 0.41 eV (46% of the mean size) in rev-vdW-DF2, 0.50 (55%) in r²SCAN+rVV10, 0.35 (39%) in optB88-vdW and 0.16 (18%) in RPBE. On average rev-vdW-DF2 put the 7 from the gas 0.56 eV (77%) too low, the 5 splittings on the surface 0.29 eV (31%) too low and the 3 recombinations 0.28 eV (22%) too high. In rev-vdW-DF2, 29 differences between them of over 0.2 eV (0.87 on average) were 58% off, and 86% had the right sign. So rev-vdW-DF2 missed our pass mark (0.2 eV and 25%, with differences under 50% off and 85% right in sign). RPBE met it. Trends between faces are barely tested. No measured case had a halogen, a precursor or a large ligand, or was on Mo or a silicide.", "In all 26 whole reactions that were checked against tabulated enthalpies (of metal halides, carbonyls and RuO₄), all four methods put the way from the gaseous precursor to the film too far uphill, by a mean 1.6 to 1.9 eV a molecule (47% to 57% of the mean size). Their spread doesn't show this error, and how it's shared among the steps is unknown.", "That check is of clean faces. Among spectators only two values were checked, water's binding among O on Ru and CO's barrier to burning among O on Rh (with 0.44 of a layer, against the measured 0.5), and the mean absolute error was 0.18 eV (20% of the mean size) in rev-vdW-DF2, 0.33 (37%) in r²SCAN+rVV10, 0.18 (21%) in optB88-vdW and 0.27 (30%) in RPBE. These are too few for a pass.", "A lower arrangement may exist. A fragment that is no step's reactant has seldom had such a start.", "Of 161 random states and tops on covered faces, a search twice as long from another seed found one lower by over 0.1 eV for 29 (18%), by 1.12 eV at most, and only a higher one for 25. It found one for 1 of the 2 that had none.", "In 14 random cases with no spin in the narrower cells, VASP's r²SCAN+rVV10 gave the saddles' heights over their two ends within 0.008 eV of this program's on average (1.0% of their mean size), and 0.04 eV at worst."], "outcome": "The top is a saddle that was converged on DFT's forces, with a negative curvature along its mode. DFT relaxations from its two sides gave the structures before and after it. Those could stop at 0.05 eV/Å, so either may be a shelf and no true minimum.", "top_above_the_reactants_eV": {"covered": {"rev-vdW-DF2": 0.96, "r²SCAN+rVV10": 0.82, "optB88-vdW": 1.28, "RPBE": 2.06, "range": "1.24 eV, 97% of their mean size (0.46 eV without RPBE)"}, "clean": {"rev-vdW-DF2": 0.43, "r²SCAN+rVV10": 0.41, "optB88-vdW": 0.55, "RPBE": 0.7}}, "top_above_the_free_molecule_eV": {"covered": {"rev-vdW-DF2": 0.04, "r²SCAN+rVV10": -0.37, "optB88-vdW": 0.14, "RPBE": 2.38, "range": "2.75 eV, 375% of their mean size (0.51 eV without RPBE)", "signs": "differ"}, "clean": {"rev-vdW-DF2": -0.86, "r²SCAN+rVV10": -1.23, "optB88-vdW": -0.72, "RPBE": 1.19}}, "rise_of_the_top_from_the_clean_face_eV": {"rev-vdW-DF2": 0.9, "r²SCAN+rVV10": 0.87, "optB88-vdW": 0.86, "RPBE": 1.19, "range": "0.33 eV, 35% of their mean size (0.04 eV without RPBE)", "signs": "agree"}, "rates": {"about": "By transition-state theory, at kT/h over the highest in free energy of the top and the two sides, with no tunnelling, diffusion or count of equivalent paths. Where two fragments meet, a constant is per site, and is to be multiplied by both coverages. The adsorbate's atoms vibrate harmonically on a rigid slab, with imaginary modes and those under 50 cm⁻¹ raised to that, which understates the entropy of what is loosely bound. They leave out the layer's own vibrations and the entropy of its arrangements. The products apart have no energy here, so no rise to them is counted.", "°C": [200, 300, 400], "forward": {"rev-vdW-DF2_zero_point_change_to_the_top_eV": -0.21, "rev-vdW-DF2_prefactor_over_the_top_at_300_°C_per_s": "2.2e+12", "log10_rate_constant_per_s": {"rev-vdW-DF2": [4.3, 5.8, 6.8], "r²SCAN+rVV10": [5.7, 7.0, 7.9], "optB88-vdW": [0.9, 3.0, 4.5], "RPBE": [-7.5, -4.0, -1.5], "range": [13.2, 11.0, 9.4], "range_without_RPBE": [4.8, 4.0, 3.4]}}, "from_the_gas": {"about": "Of an ideal gas that is trapped at every collision, and then either leaves or takes this step, on 15 sites a nm². It assumes a free way to where the path begins, which may be a ready hole in the layer, so the real chance may be orders of magnitude lower.", "collisions_per_site_and_s_at_10_Pa": [5000.0, 4600.0, 4200.0], "log10_chance_per_collision_if_the_way_in_is_free": {"rev-vdW-DF2": [-3.9, -3.9, -3.9], "r²SCAN+rVV10": [-0.1, -0.5, -0.9], "optB88-vdW": [-4.9, -4.8, -4.6], "RPBE": [-28.8, -24.5, -21.4], "range": [28.7, 24.0, 20.5], "range_without_RPBE": [4.8, 4.3, 3.7]}}}, "in_rev-vdW-DF2": {"apart": {"Ru(MeCp)2*": "it lies clear of the slab"}, "along_the_path": {"before": {"eV_against_the_top_on_the_structures_mesh": -0.72, "parting_C15–H18_Å": 1.11, "bonded": "no bond to the slab"}, "top": {"eV_against_the_top_on_the_structures_mesh": 0.0, "parting_C15–H18_Å": 1.53, "bonded": "C to 1 Ru (×3); H to 1 Ru"}, "after": {"eV_against_the_top_on_the_structures_mesh": -0.22, "parting_C15–H18_Å": 2.13, "bonded": "C to 1 Ru (×3); H to 3 Ru"}}, "at_the_top": {"bonds_to_the_slab_Å": {"C15–Ru(s)": [2.28], "H18–Ru(s)": [1.63], "C20–Ru(s)": [2.41], "C26–Ru(s)": [2.42]}, "own_bonds_Å": {"Ru1–C6": 2.17, "C2–C6": 1.5, "Ru1–C7": 2.17, "C6–C7": 1.44, "Ru1–C9": 2.19, "C7–C9": 1.44, "Ru1–C11": 2.19, "C9–C11": 1.43, "Ru1–C13": 2.17, "C6–C13": 1.44, "C11–C13": 1.44, "Ru1–C19": 2.26, "C15–C19": 1.47, "Ru1–C20": 2.22, "C19–C20": 1.46, "Ru1–C22": 2.19, "C20–C22": 1.46, "Ru1–C24": 2.19, "C22–C24": 1.45, "Ru1–C26": 2.22, "C19–C26": 1.46, "C24–C26": 1.46}, "bader_charge_e": -0.21, "bader_charges_e": {"Ru1": 0.6, "C2": 0.05, "C6": -0.07, "C7": -0.11, "C9": -0.1, "C11": -0.1, "C13": -0.11, "C15": -0.09, "C19": -0.09, "C20": -0.2, "C22": -0.16, "C24": -0.16, "C26": -0.2}, "work_function_eV": {"the_layer_alone": 3.21, "with_it": 2.87}, "wavenumbers_cm-1": "758i 21 37 38 68 75 78 121 142 164 179 230 257 302 314 320 341 364 392 410 419 471 472 562 575 589 611 631 708 724 749 776 789 791 793 800 814 820 858 866 901 959 965 978 1007 1011 1017 1025 1039 1060 1102 1168 1201 1211 1216 1280 1307 1317 1331 1357 1370 1371 1376 1402 1434 1443 1455 1946 2929 2945 2983 3003 3010 3119 3122 3125 3126 3132 3137 3144 3146", "to_the_nearest_spectators_Å": ["H18–N(l) 2.35", "H21–N(l) 2.65", "H27–N(l) 2.65"], "structure_Å": "Ru1 0.00 0.00 4.09; C2 2.35 -1.33 5.95; H3 3.15 -0.75 5.46; H4 2.27 -2.30 5.45; H5 2.66 -1.50 6.99; C6 1.05 -0.59 5.89; C7 -0.27 -1.18 5.89; H8 -0.48 -2.25 5.90; C9 -1.24 -0.13 5.89; H10 -2.32 -0.25 5.88; C11 -0.54 1.12 5.89; H12 -0.99 2.11 5.89; C13 0.87 0.84 5.89; H14 1.67 1.57 5.91; C15 -2.32 1.34 2.20; H16 -3.10 0.75 2.70; H17 -2.19 2.31 2.70; H18 -3.34 1.94 1.24; C19 -1.05 0.61 2.18; C20 -0.88 -0.85 2.23; H21 -1.68 -1.57 2.37; C22 0.55 -1.15 2.30; H23 0.98 -2.14 2.40; C24 1.27 0.10 2.30; H25 2.34 0.23 2.40; C26 0.29 1.19 2.24; H27 0.52 2.24 2.37; Ru(s) -2.50 1.45 -0.07; Ru(s) -1.18 -0.88 -0.16; Ru(s) 0.17 1.47 -0.16; N(l) -5.38 3.11 1.31; N(l) -3.88 -2.48 1.20; N(l) 0.21 4.60 1.20"}}, "notes": ["Ru(MeCp)2* is bound differently on the clean face (C to 1 Ru (×2); C to 2 Ru; H to 1 Ru), so the two faces' values are of unlike states.", "In RPBE the reactant lies above the free molecule at this structure, so barriers and rates from that state mean little there."], "doubts": ["The barrier to getting through the layer from the gas has no estimate here, and may be what limits this step."], "run_times": ["a search for a fragment's layers with the learned potential PET-MAD (162 atoms): 2,599 s on 16 vCPUs (AMD EPYC).", "anneals by molecular dynamics, and relaxations with a learned potential, and not DFT (124 atoms): 93 s on one shared H100.", "relaxations with a learned potential, and not DFT (124 atoms): 1 s on one shared H100.", "rev-vdW-DF2 relaxation of a slab in our DFT code, 4 runs (124 atoms): 105 to 121 s each on 16 vCPUs (AMD EPYC).", "rev-vdW-DF2 single point on a slab in our DFT code, with a search for lower electronic states, 3 runs (124 atoms): 66 to 900 s each on 16 vCPUs (AMD EPYC).", "a search for a fragment's poses with the learned potential PET-MAD (127 atoms): 1,724 s on 16 vCPUs (Intel Xeon).", "a search for a step's saddles with the learned potential PET-MAD, 2 runs (127 to 151 atoms): 1,337 to 1,529 s each on 16 vCPUs (Intel Xeon).", "a search for a fragment's poses among spectators with the learned potential PET-MAD (151 atoms): 572 s on 16 vCPUs (Intel Xeon).", "rev-vdW-DF2 search for a saddle and its ends in our DFT code, with the learned potential PET-MAD choosing the steps (151 atoms): 2,296 s on 16 vCPUs (AMD EPYC).", "r²SCAN+rVV10 single point on a slab in our DFT code, with a search for lower electronic states, 2 runs (124 to 151 atoms): 358 to 712 s each on 16 vCPUs (AMD EPYC, Intel Xeon).", "optB88-vdW single point on a slab in our DFT code, with a search for lower electronic states, 2 runs (124 to 151 atoms): 111 to 184 s each on 16 vCPUs (AMD EPYC).", "RPBE single point on a slab in our DFT code, with a search for lower electronic states, 2 runs (124 to 151 atoms): 78 to 129 s each on 16 vCPUs (AMD EPYC).", "a run of our DFT code that needed more memory (151 atoms): 609 s on 16 vCPUs (Intel Xeon).", "rev-vdW-DF2 single point on a slab in our DFT code, with a search for lower electronic states (151 atoms): 699 s on 32 vCPUs (Intel Xeon).", "rev-vdW-DF2 force constants of an adsorbate by finite differences in our DFT code, 5 runs (151 atoms): 1,150 to 4,503 s each on 16 vCPUs (AMD EPYC, Intel Xeon)."]}